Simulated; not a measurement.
{"fragment": "CHNH", "formula": "CH2N", "face": "Mo(110)", "about": "Part of a network of reactions for the thermal atomic layer deposition of Mo on itself. The slab was cut from the crystal at rev-vdW-DF2's lattice (a = 3.149 Å), and is 6.7 Å thick, with its lowest 50% of atoms held. In rev-vdW-DF2's tests of this slab with Cl, CO and an adatom, a finer k-mesh than the energies' moved an energy of adsorption by up to 0.03 eV (1.5%), a wider cell (where the site was the same) by 0.02 eV (0.8%), and more held layers by 0.02 eV (0.9%), where the percentages are of those energies' mean size. ", "method": "Plane-wave PAW DFT. rev-vdW-DF2 made the structures and vibrations, from starts that learned potentials proposed, and r²SCAN+rVV10, optB88-vdW and RPBE are single points on those structures. optB88-vdW is close kin to rev-vdW-DF2, so their agreement shows little, and RPBE has no dispersion, so it binds large fragments too weakly. A star marks what is adsorbed. Each fragment is alone in its cell on a clean face, where a film that grows is crowded and rough. Energies are electronic, with no zero-point energy unless they say so. The slab is Mo64, with its lowest 32 atoms held, in a cell of 1.12 nm² by 22.5 Å, with a dipole correction. Its k-mesh is 2×2 shifted for structures and 3×3 for energies, which are extrapolated from a Gaussian smearing of 0.2 eV. Each energy had a search for lower electronic states. rev-vdW-DF2's also tested for a magnet, and the other methods have spin only where it found one. Free molecules and solids were relaxed in rev-vdW-DF2 too, in cells and meshes of their own, and each method has one cutoff for them and the slab. Atoms count as bonded within 1.22 times the sum of their covalent radii plus 0.1 Å, and hollows of different stacking aren't told apart. Wavenumbers are with the slab held still, so by the reduced mass the stretch of a bond to one of its atoms is too low, by up to about half where that atom is much the lighter.", "search": "The learned potential PET-MAD relaxed 40 starts, which were made by docking it at random sites. It then tried 16 changes to the lowest. Another learned potential relaxed 96 more starts. DFT relaxed 3 of the proposed structures.", "known_errors": ["Against 9 binding energies of H, O and small molecules on Ru, Rh and Ir, derived from measurements, the mean absolute error was 0.33 eV (29% of the mean size) in rev-vdW-DF2, 0.49 (43%) in r²SCAN+rVV10, 0.33 (29%) in optB88-vdW and 0.29 (25%) in RPBE. In rev-vdW-DF2, all of them were too strong. RPBE's error is mostly that of NH₃ and two alkanes, which it binds too weakly or not at all. In rev-vdW-DF2, 7 differences between them of over 0.2 eV (0.61 on average) were 25% off, and 100% had the right sign. So rev-vdW-DF2 missed our pass mark (0.2 eV and 25%, with differences under 50% off and 85% right in sign). Trends between faces are barely tested. No measured case had a halogen, a precursor or a large ligand, or was on Mo or a compound.", "A random 75 early fragments were searched again, about three times as hard and from another seed. In rev-vdW-DF2 that found a state over 0.1 eV lower (3% of a mean formation energy) in 6 of them, by at most 0.8 eV. The larger ones among them had had about 50 to 65 starts on PET-MAD, where later ones have 112."], "formation_energy_eV": {"reaction": "CH4(g) + NH3(g) → CHNH* + 2.5 H2(g)", "rev-vdW-DF2": -0.18, "r²SCAN+rVV10": -0.15, "optB88-vdW": -0.14, "RPBE": 0.69, "range": "0.87 eV, 300% of their mean size (0.04 eV without RPBE)", "signs": "differ, but only by RPBE's"}, "in_rev-vdW-DF2": {"bonded": "C to 3 Mo; N to 3 Mo", "bonds_to_the_slab_Å": {"C1–Mo(s)": [2.16, 2.31, 2.31], "N3–Mo(s)": [2.17, 2.31, 2.31]}, "own_bonds_Å": {"C1–H2": 1.1, "C1–N3": 1.41, "N3–H4": 1.03}, "bader_charge_e": -1.03, "bader_charges_e": {"C1": -0.25, "H2": 0.05, "N3": -1.22, "H4": 0.39}, "work_function_eV": {"clean": 4.84, "with_it": 4.36}, "d_band_centre_of_the_bonded_atoms_when_clean_eV": -0.21, "largest_move_of_a_slab_atom_Å": 0.08, "wavenumbers_cm-1": "199 274 281 402 483 720 793 1017 1094 1257 2947 3309", "poses_and_their_eV_above_it_on_the_structures_mesh": [["C to 3 Mo; N to 3 Mo", 0.0], ["C to 3 Mo; N to 2 Mo", 0.42]], "structure_Å": "C1 0.00 0.00 1.55; H2 0.35 -0.25 2.57; N3 -1.16 0.81 1.54; H4 -1.50 1.05 2.49; Mo(s) -1.50 -0.93 0.06; Mo(s) 0.37 1.73 0.06; Mo(s) 1.26 -0.89 0.05; Mo(s) -2.42 1.71 0.03"}, "run_times": ["a search for a fragment's poses with the learned potential PET-MAD (68 atoms): 68 s on 16 vCPUs (AMD EPYC).", "relaxations with a learned potential, and not DFT (68 atoms): 13 s on one shared H100.", "rev-vdW-DF2 relaxation of a slab, 4 runs (64 to 68 atoms): 29 to 68 s each on 16 vCPUs (AMD EPYC).", "rev-vdW-DF2 single point on a slab, with a search for lower electronic states, 3 runs (64 to 68 atoms): 19 to 242 s each on 16 vCPUs (AMD EPYC).", "r²SCAN+rVV10 single point on a slab, with a search for lower electronic states, 2 runs (64 to 68 atoms): 123 to 152 s each on 16 vCPUs (AMD EPYC).", "optB88-vdW single point on a slab, with a search for lower electronic states, 2 runs (64 to 68 atoms): 35 to 37 s each on 16 vCPUs (AMD EPYC).", "RPBE single point on a slab, with a search for lower electronic states, 2 runs (64 to 68 atoms): 29 to 32 s each on 16 vCPUs (AMD EPYC).", "rev-vdW-DF2 force constants of an adsorbate by finite differences in the DFT code (68 atoms): 254 s on 16 vCPUs (AMD EPYC)."]}